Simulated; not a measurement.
{"property": "core-level binding energies and their shifts (XPS)", "surface": "hydroxylated α-Al₂O₃(0001), with 15.3 bridging OH per nm²", "species": "What this step leaves on the surface.", "step": "First ligand exchange, on hydroxylated α-Al₂O₃(0001), with 15.3 bridging OH per nm²: Ga₂Cl₆ binds at O–H and loses Cl as HCl", "equation": "O–H* + Ga₂Cl₆ → O–Ga₂Cl₅* + HCl", "notation": "A star marks what is bound to the surface.", "molecules": ["Ga₂Cl₆, gallium trichloride dimer", "HCl, hydrogen chloride"], "structure_from": "r²SCAN+rVV10 in our DFT code relaxed it, after a search with a learned potential. In that functional the step's energy is -1.68 eV, where a negative one is downhill. That doesn't show that the step occurs, and the product may have lower forms.", "series": ["Core levels after a step on several surfaces: Ga₂Cl₆ binds at X–H and loses Cl as HCl, changing the surface", "Core levels after a step on hydroxylated α-Al₂O₃(0001), with 15.3 bridging OH per nm²: M₂Cl₆ binds at O–H and loses Cl as HCl, changing the central atom M", "Core levels after a step on hydroxylated α-Al₂O₃(0001), with 15.3 bridging OH per nm²: a precursor of Ga binds at O–H and loses Cl as HCl, changing the rest of the precursor"], "slab": "The slab was cut from the bulk crystal, with 4 Al–O₃–Al layers, of which the lowest is held. Each outer Al was replaced by three H. Its back is bare and relaxed. Here its cell has 49 Al, 84 O, 20 H, 2 Ga and 5 Cl in all, on 1.37 nm², which makes 0.73 of the added species per nm².", "definition": "A binding energy is the energy that takes one electron out of that atom's core shell, with the other electrons relaxed and the nuclei held, as in the main line of an X-ray photoelectron spectrum (XPS). It counts from the clean face's vacuum level, with the substrate's own lines held where they are on the clean face, as spectra are aligned in practice. A measured spectrum counts from the sample's Fermi level, and so lies several eV lower, so it's the distances between the lines here, the substrate's included, that compare with one. A shift is this line less the other, so that a positive one is a higher binding energy. Its initial-state part is the change in the depth of the shell's Kohn–Sham level without a hole, and its final-state part is the rest, which is negative where the hole is better screened. Satellites, multiplets and vibrations are left out.", "method": "Plane-wave PAW DFT in VASP 6.6.1, in r²SCAN, HSE06 and PBEsol, all on that one structure, with a cutoff of 450 eV, real-space projectors, Gaussian smearing of 0.05 eV, the Γ point, and the Coulomb kernel cut off across the vacuum. The PAW files are Al_GW, O, H, Ga_d and Cl_GW. Each energy is the difference of two self-consistent total energies, with and without the hole (ΔSCF). The hole is spherical and has no spin, and the rest of the core is frozen. The runs have no spin. The electron leaves the slab. Our own classical correction turns the thin slab, with a hole in every cell, into a thick solid with one hole. It treats the hole as a charge in a layered dielectric (after Komsa and Pasquarello, Phys. Rev. Lett. 110, 095505, 2013), whose permittivity is the slab's own answer to a field in r²SCAN. With a hole the bands' fillings are held, with few or no empty bands, so VASP's warnings of too few bands and of their order are expected. The energy is minimised until a step gains under 3 meV, or for at most 16 steps (twice, if those still gain over 30), in PBEsol from the ground state's orbitals, and then in each other functional from the last one's. That aims at the state which grows out of the ground state, though where the hole pulls an empty level down, electrons can drift into it. Charges are Bader's, from critic2, and count the hole's own. They're only a rough guide to a shift, since a hole makes its atom's basin swell, and the border between two atoms of one element moves easily. So a species' gain of Bader electrons overstates what the hole draws from the slab, most of all where its atom is bonded to the surface. A bond here is a distance within about 0.4 Å of the sum of two covalent radii.", "scale": "The calculation gives only differences, so each functional is made to match one measured line of each element, which no shift depends on: Ga 2p3/2 at 1116.4 eV from the Fermi level in gallium (as given by the X-Ray Data Booklet), with HSE06 made to match r²SCAN on GaMe3 gas instead; Cl 2p3/2 at 207.39 eV in HCl gas (as given by Beach, 1985); O 1s at 539.9 eV in H2O gas (as given by Ozaki et al., 2016); Al 2p3/2 at 72.7 eV from the Fermi level in aluminium (as given by Preobrajenski et al., 2021), with HSE06 made to match r²SCAN on AlCl3 gas instead. ", "known_errors": "Our lab check was on OH, water and small molecules on oxides, half of them on TiO₂. r²SCAN missed 14 measured shifts between two lines of one element in one sample by 0.30 eV on average, or 11% of their mean size (HSE06 by 0.31 eV and PBEsol by 0.29 eV), and by 1.1 at most, and had the right sign in 14 of the 14 of 0.2 eV or more. It missed 4 distances between lines of unlike elements by 0.34 eV on average, or 0.16% (HSE06 by 0.26 eV and PBEsol by 0.53 eV), and by 0.5 at most. That met our own marks. It had no case like this one, with such a species on this sort of substrate, so these values' errors may be larger. The scale of Ga and Al is set in a metallic crystal, and carries over to other materials less well. On such scales r²SCAN's binding energies of gases were off from measurements by -0.1 to +0.1 eV for Sn, -1.2 to -0.3 eV for Ti, -1.1 to -0.3 eV for Cr, +0.3 to +0.4 eV for Fe and +0.2 to +0.9 eV for Co (at most 0.3%), and no other element was tested. A distance between such a line and another element's has that error too, and shifts between like compounds should be surer. On the molecules by which we chose the PAW files, r²SCAN's shifts differed on average from those of all-electron PySCF, whose whole core relaxes, by 0.04 eV for Ga (2%; 4 molecules; 0.29 eV in the final-state part alone), 0.09 eV for Cl (3%; 7 molecules; 0.03 eV in the final-state part alone), 0.03 eV for O (2%; 8 molecules; 0.05 eV in the final-state part alone) and 0.15 eV for Al (6%; 6 molecules; 0.09 eV in the final-state part alone). In tests on a few insulators and semiconductors, a line moved by 0.03 eV on average and 0.16 at most with the holes twice as far apart, at the same coverage (21 holes, in PBEsol); by 0.03 eV on average and 0.10 at most with a thicker slab (9 holes, in PBEsol); by 0.01 eV on average and 0.08 at most with a finer k-mesh (15 holes, in PBEsol); by 0.03 eV on average and 0.13 at most with a cutoff of 600 eV and exact projectors (9 holes, in r²SCAN). Between our thin slabs of one compound, the distance of the substrate's own lines from each other varies by up to about 0.4 eV (0.7 in SrTiO₃). No shift of a surface species from a free molecule was checked against measurements, and such a one also has the error of the face's vacuum level. The lines are for this coverage, and include the field of the species in the other cells. In three PBEsol tests outside metals, a quarter of the coverage moved a line by 0.14 to 0.37 eV, or 14 to 27% of the species' change to the vacuum level. A line also depends on its structure: bonds 0.02 Å shorter moved one molecule's Hf 4f by 0.22 eV.", "doubts_on_the_structure": ["Each line's atom is described by its bonds in the structure that was used."], "substrate": {"about": "Its own lines are of a hole on one atom near the clean slab's middle, which is only 4 Å under its outermost atoms, moved by their initial-state shifts to the mean of that element's atoms there.", "binding_energy_eV": {"Al 2p3/2": {"r²SCAN": 77.52, "HSE06": 77.42, "PBEsol": 77.28}, "O 1s": {"r²SCAN": 534.24, "HSE06": 534.16, "PBEsol": 534.34}}, "standard_deviation_of_those_atoms'_levels_in_r²SCAN_eV": {"Al": 0.13, "O": 0.04}, "electronic_permittivity_in_the_slab's_middle_in_r²SCAN": 3.1, "change_of_the_vacuum_level_from_the_clean_face's_in_r²SCAN_eV": 2.14}, "lines": [{"line": "Ga 2p3/2", "atom": "Ga1", "which_is": "Ga in Cl5Ga2, bonded to 3 Cl, and to 3 O of the surface", "atoms_like_it_with_itself": 1, "bond_lengths_ang": {"Cl": [2.2, 2.24, 2.46], "surface O": [2.02, 2.06, 2.23]}, "height_over_the_clean_face's_outermost_heavy_atom_ang": 1.5, "binding_energy_eV": {"r²SCAN": 1122.34, "HSE06": 1122.46, "PBEsol": 1122.06}, "in_r²SCAN": {"bader_charge_without_and_with_the_hole_e": [1.8, 2.1], "species'_gain_of_bader_electrons_with_the_hole": 0.27, "correction_for_the_hole's_images_already_included_eV": 2.41}}, {"line": "Cl 2p3/2", "atom": "Cl2", "which_is": "Cl in Cl5Ga2, bonded to Ga", "atoms_like_it_with_itself": 2, "bond_lengths_ang": {"Ga": [2.2]}, "hydrogen_bonds": ["accepted from O, 2.44 Å from the H"], "height_over_the_clean_face's_outermost_heavy_atom_ang": 2.7, "binding_energy_eV": {"r²SCAN": 202.33, "HSE06": 202.31, "PBEsol": 202.39}, "in_r²SCAN": {"bader_charge_without_and_with_the_hole_e": [-0.61, 0.1], "species'_gain_of_bader_electrons_with_the_hole": 0.17, "correction_for_the_hole's_images_already_included_eV": 2.5}}, {"line": "Cl 2p3/2", "atom": "Cl3", "which_is": "Cl in Cl5Ga2, bonded to Ga", "atoms_like_it_with_itself": 2, "bond_lengths_ang": {"Ga": [2.18]}, "hydrogen_bonds": ["accepted from O, 2.18 Å from the H"], "height_over_the_clean_face's_outermost_heavy_atom_ang": 2.8, "binding_energy_eV": {"r²SCAN": 202.87, "HSE06": 202.84, "PBEsol": 202.93}, "in_r²SCAN": {"bader_charge_without_and_with_the_hole_e": [-0.6, 0.1], "species'_gain_of_bader_electrons_with_the_hole": 0.16, "range_of_the_like_atoms'_initial-state_shifts_from_this_one_eV": [0.0, 0.09], "correction_for_the_hole's_images_already_included_eV": 2.51}}, {"line": "Ga 2p3/2", "atom": "Ga4", "which_is": "Ga in Cl5Ga2, bonded to 3 Cl, and to O of the surface", "atoms_like_it_with_itself": 1, "bond_lengths_ang": {"Cl": [2.18, 2.2, 2.29], "surface O": [1.81]}, "height_over_the_clean_face's_outermost_heavy_atom_ang": 1.9, "binding_energy_eV": {"r²SCAN": 1122.22, "HSE06": 1122.28, "PBEsol": 1122.01}, "in_r²SCAN": {"bader_charge_without_and_with_the_hole_e": [1.7, 2.01], "species'_gain_of_bader_electrons_with_the_hole": 0.23, "correction_for_the_hole's_images_already_included_eV": 2.45}}, {"line": "Cl 2p3/2", "atom": "Cl5", "which_is": "Cl in Cl5Ga2, bonded to 2 Ga", "atoms_like_it_with_itself": 1, "bond_lengths_ang": {"Ga": [2.29, 2.46]}, "height_over_the_clean_face's_outermost_heavy_atom_ang": 2.7, "binding_energy_eV": {"r²SCAN": 203.11, "HSE06": 203.08, "PBEsol": 203.11}, "in_r²SCAN": {"bader_charge_without_and_with_the_hole_e": [-0.58, 0.07], "species'_gain_of_bader_electrons_with_the_hole": 0.19, "correction_for_the_hole's_images_already_included_eV": 2.5}}, {"line": "O 1s", "atom": "O6", "which_is": "surface O bonded to H and 2 Al, and to Ga of the species", "atoms_like_it_with_itself": 3, "bond_lengths_ang": {"H": [0.99], "Al": [1.89, 2.02], "species Ga": [2.02]}, "hydrogen_bonds": ["donated to O, 2.05 Å from the H", "donated to O, 2.04 Å from the H"], "height_over_the_clean_face's_outermost_heavy_atom_ang": 0.0, "binding_energy_eV": {"r²SCAN": 536.21, "HSE06": 536.15, "PBEsol": 536.17}, "shifts": [{"from": "the substrate's own line", "eV": {"r²SCAN": 1.97, "HSE06": 1.99, "PBEsol": 1.83}, "initial-state_part_in_r²SCAN_eV": 1.59, "final-state_part_in_r²SCAN_eV": 0.38}], "in_r²SCAN": {"bader_charge_without_and_with_the_hole_e": [-1.48, -0.93], "range_of_the_like_atoms'_initial-state_shifts_from_this_one_eV": [-0.24, 0.02], "correction_for_the_hole's_images_already_included_eV": 2.26}}, {"line": "O 1s", "atom": "O7", "which_is": "surface O bonded to 2 Al, and to Ga of the species", "atoms_like_it_with_itself": 1, "bond_lengths_ang": {"Al": [1.79, 1.97], "species Ga": [1.81]}, "hydrogen_bonds": ["accepted from O, 2.28 Å from the H"], "height_over_the_clean_face's_outermost_heavy_atom_ang": 0.1, "binding_energy_eV": {"r²SCAN": 534.21, "HSE06": 534.13, "PBEsol": 534.33}, "shifts": [{"from": "the substrate's own line", "eV": {"r²SCAN": -0.03, "HSE06": -0.02, "PBEsol": -0.01}, "initial-state_part_in_r²SCAN_eV": 0.07, "final-state_part_in_r²SCAN_eV": -0.1}], "in_r²SCAN": {"bader_charge_without_and_with_the_hole_e": [-1.47, -0.86], "correction_for_the_hole's_images_already_included_eV": 2.3}}], "agreement_of_the_functionals": {"shifts_whose_sign_they_agree_on": 1, "shifts_whose_sign_they_disagree_on": 0, "other_shifts_within_0.1_eV_of_zero_in_one_or_more": 1, "their_mean_span": "0.09 eV, or 9% of the shifts' mean size"}, "clean_face's_top_atoms'_binding_energies_in_r²SCAN_eV": ["O bonded to H and 2 Al, 0.0 Å deep: 535.89", "O bonded to 4 Al, 2.2 Å deep: 534.48"], "structure": {"about": "In Å, with z along the outward normal. The atoms with lines are numbered, and the rest of the species and the slab's nearest atoms follow.", "cell_ang": [[12.576, 0.0, 0.0], [-6.288, 10.891, 0.0], [0.0, 0.0, 20.0]], "atoms": ["Ga1 0.00 0.00 0.00", "Cl2 1.09 1.48 1.21", "Cl3 -5.52 -0.11 1.27", "Ga4 -3.78 -1.08 0.37", "Cl5 -2.15 0.30 1.17", "O6 1.28 -0.30 -1.53", "O7 -3.84 -1.38 -1.42", "Cl -3.54 -3.04 1.33", "Cl 0.43 -1.88 1.13", "H 2.06 0.30 -1.49", "Al -2.82 -0.30 -2.42", "Al 1.70 -1.89 -2.46", "Al -3.70 -2.89 -2.67", "Al -0.10 0.21 -2.91", "O -1.16 -0.74 -1.53", "H 0.61 -3.02 -0.67", "H -5.68 0.85 -0.68", "O -0.31 1.60 -1.52", "H -2.52 -3.48 -0.62", "H -6.11 -1.25 -1.49", "H -4.76 -3.65 -0.60", "H 2.39 2.38 -0.65", "H -1.06 -1.72 -1.55", "O -2.27 -3.43 -1.55", "O -2.51 -1.75 -3.64", "O 0.31 -1.39 -3.71", "O -3.28 1.20 -1.54", "O 2.79 -0.91 -3.67", "O -4.89 -3.85 -1.53", "O 1.08 1.35 -3.71", "O -4.19 0.15 -3.69", "O 0.52 -2.95 -1.63", "H -1.11 2.13 -1.42"]}, "run_times": ["the ground state of a slab in VASP, in PBEsol and then r²SCAN and then HSE06, with its answer to a field (160 atoms): 1,471 s on 16 vCPUs (Intel Xeon).", "a core hole of a slab in VASP, in PBEsol and then r²SCAN and then HSE06, 7 runs (160 atoms): 763 to 1,177 s each on 16 vCPUs (AMD EPYC, Intel Xeon)."]}